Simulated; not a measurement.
{"formula": "MgSb2F12", "space_group": "P-1", "property": "barrier to an ion's migration", "of": {"ion": "Mg", "charge": 2, "mechanism": "interstitial", "path": "the easiest"}, "method": {"name": "r²SCAN+rVV10 in a supercell, on paths from nudged elastic bands in the learned potential PET-MAD", "program": "The DFT code, with UPET 0.3.1 and ASE 3.30 for the paths", "known_error": "For insulators' own interstitials we have compared only four barriers with measurements, and plain r²SCAN was 0.2 to 0.4 eV too low for F in three fluorites, and 0.06 for Ag in AgBr; the highest of those barriers is about 1.0 eV."}, "notes": ["The barrier is the least energy, above the lowest form of one isolated interstitial, at which the hops that were found join into an endless path. The energy to make the interstitial, its binding to other defects, and zero-point motion are left out.", "The supercell has 60 atoms and repeats every 9.8 Å, with the crystal's lattice held. The interstitial is made by adding Mg²⁺, against a uniform background charge, so no polaron goes with it.", "The potential's own figures, the hops' lengths and the size corrections come from structures that the learned potential PET-MAD relaxed and DFT didn't. The potential was trained on r²SCAN, and has no notion of charge.", "Each energy has its own size correction, for the strain between the defect and its periodic copies, which the potential finds in a cell of 300 atoms. By a sum over point charges, the charge's interaction with its copies makes the barrier too high by about 1.7 eV divided by the static permittivity, which wasn't calculated.", "The limiting hop is that of DFT's path, and needn't be the one that sets the potential's own barrier.", "The search follows a limited number of forms and hops, and can miss a lower path.", "Fixed settings of the search for hops, unless a run says otherwise: BFGS relaxes the defect's forms to 0.015 eV/Å or for 150 steps, whichever comes first. Each hop is first relaxed halfway along, in up to 5 of the roomiest ways past the atoms in between. Only hops that may bear on a barrier, and a few more, get a band, by one of those ways. Another way gets one only if its middle lies below that band's top, so a lower way can be missed. A band starts with 5 to 9 images between its ends, and has springs of 1 eV/Å² and the improved tangent. FIRE moves it to 0.3 eV/Å or for 25 steps, and then, with its top image climbing and looser limits for the others, to 0.04 eV/Å or for 80 steps. A band that passes a resting place is split there. A top image that hasn't settled is then moved on its own, by BFGS. A hop is given up if its ends relax to other places, if over 0.12 eV/Å is left on its top image, or if an atom jumps over 2.2 Å between images. In a larger cell BFGS relaxes each form and saddle to 0.01 eV/Å or for 110 steps, with a saddle kept from moving along its unstable mode, or along its band if none is found. It counts as lost there if its fastest atom's distance to one of its 4 nearest neighbours changes by over 0.3 Å. Any band still running 120 minutes into the search is stopped, and so is any relaxation at 180 minutes.", "Fixed settings of the denser bands in PET-MAD: up to 12 hops that still have no saddle, and may decide the easiest path or the barrier that was asked for, get such bands from two starts, and keep the lower. Those have 7 to 35 images between their ends, whatever number the run has set, and springs of 5 eV/Å². FIRE moves them whole for up to 250 steps, and only then do their top images climb, by BFGS. They are given up 220 minutes into the search, and in this potential the search's other two limits on time are 180 minutes longer than usual.", "Fixed settings of DFT's correction of a hop: it takes up to 10 quasi-Newton steps, which start from the potential's force constants and move no atom over 0.2 Å. They end once the next is predicted to change the energy by under 0.02 eV, or 0.06 after the last that is allowed, and that change is added. A saddle whose first forces reach 0.15 eV/Å (rms) is also tested by a step off it, if any step is left.", "The values leave out spin–orbit coupling.", "The remaining notes are on the crystal's structure and ground state.", "The gap of a halide in r²SCAN+rVV10 is typically 25 to 35% too narrow, by our tests."], "caution": "Some of these results are doubtful; see the notes after them.", "structure": {"cell": {"a": 4.933, "b": 5.337, "c": 8.507, "alpha": 74.33, "beta": 89.59, "gamma": 63}, "sites": [["Mg", "1a", 0, 0, 0], ["Sb", "2i", 0.2654, 0.5104, 0.7337], ["F", "2i", 0.0092, 0.7339, 0.8724], ["F", "2i", 0.0345, 0.2604, 0.4468], ["F", "2i", 0.0737, 0.26, 0.807], ["F", "2i", 0.4502, 0.7464, 0.0636], ["F", "2i", 0.4575, 0.7456, 0.7112], ["F", "2i", 0.4617, 0.7467, 0.3708]], "relaxed_in": "r²SCAN+rVV10", "starting_structure": "a guess, made by putting other elements into another crystal's structure, and relaxing or resizing it with learned potentials"}, "values": {"barrier_eV": 1.99, "path_crosses_the_crystal": "along [1 0 −1]", "hops_calculated_in_DFT": [{"between": "form A and form B", "length_Å": 2.17, "saddle_above_the_lowest_form_eV": 1.7}, {"between": "form A and form C", "length_Å": 2.67, "saddle_above_the_lowest_form_eV": 1.96}, {"between": "form C and form C", "atoms_move_in_step": false, "atoms_move_by_Å": [3.03, 3.03], "saddle_above_the_lowest_form_eV": 1.99}, {"between": "form C and form C", "length_Å": 2.62, "direction": "along [012]", "saddle_above_the_lowest_form_eV": 2.01}, {"between": "form B and form C", "length_Å": 2.01, "saddle_above_the_lowest_form_eV": 2.03}], "neighbours_of_the_ion_that_moves_farthest": {"at_the_limiting_saddle": "5 F at 1.84 to 2.10 Å", "nearest_other_atom_there": "F at 2.91 Å", "nearest_F_there_had_they_not_moved": "1.50 to 2.58 Å"}, "size_correction_in_the_barrier_eV": -0.34, "by_the_learned_potential_alone": {"barrier_eV": 1.98, "energies_along_the_limiting_hop_without_size_correction_eV": [1.73, 2.05, 2.31, 2.24, 2.0, 1.89, 2.02, 2.24, 2.31, 2.04, 1.74], "limiting_hop_bows_by_Å": 0.3}}, "ground_state": {"method": "r²SCAN+rVV10", "program": "dft", "energy_above_hull_meV_per_atom": 0, "magnetic_order": "none"}, "notes_on_the_results": {"notes": ["As the potential relaxes it, without DFT, the interstitial can rest in several forms. Form A is at (0.50, 0.00, 0.50), with 6 F at 1.98 Å. Form B, which is 1.57 eV higher, is at (0.25, 0.48, 0.42), with 6 F at 1.94 to 2.05 Å. Form C, which is 1.76 eV higher, is at (0.01, 0.92, 0.37), with 6 F at 1.88 to 2.20 Å.", "In the potential, and before any correction for the cell's size, the limiting hop has a resting place on the way, 0.42 eV below the saddle.", "On the potential's interstitial and saddle, r²SCAN+rVV10 found forces of 0.19 eV/Å (rms). Relaxing them in r²SCAN+rVV10 moved atoms by up to 0.12 Å. That took 1 step for the interstitial and 1 step for the saddle.", "Of 16 candidate hops, the potential has a finished band for 15. With no correction for the cell's size, it has the limiting hop's top at 2.31 eV. The lowest hop that this calculation left to the potential is one from form A to form C, of 2.91 Å, with its top at 2.14 eV. Those with no finished band include one from form B to form B, of 2.97 Å, whose roughly relaxed middle lies at 3.26 eV.", "By the potential alone, on structures that it relaxed and with its size corrections, joining hops into one network in the (111) plane takes 0.03 eV more than its own easiest path.", "Joining hops into one network in all three directions takes 2.75 eV, by a calculation that rests partly on structures which only the potential relaxed.", "To the potential this lattice is squeezed, with a mean pressure of 1.1 GPa, which can shift its own values.", "In the supercell the potential has 2.00 eV for the saddle that limits its own easiest path, and on the same structures, with no atom moved, a second potential, PET-OMat, has 2.01 eV."]}, "run_times": {"this_property": ["The learned potential PET-MAD, relaxations and nudged elastic bands for an interstitial's hops, then single points of the smaller cell in PET-OMat (61 atoms, at least 15 paths, minima and saddles relaxed again with 301 atoms): 60 min on 16 vCPUs (AMD EPYC).", "The learned potential PET-MAD, finite-difference Hessian to precondition DFT's steps, 6 runs (61 atoms): 47 to 66 s each on 4 vCPUs, summing to 5.6 min.", "r²SCAN+rVV10 single point, 17 runs (61 atoms, 1 k-point, charged cell): 11 to 24 s each on 4 vCPUs, summing to 4.2 min.", "Together these used 17 vCPU-hours."]}}